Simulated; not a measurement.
{"formula": "CaZnZr2N4", "space_group": "Cmcm", "property": "relaxed structure and formation energy", "method": {"name": "r²SCAN", "program": "dft", "known_error": "On compounds other than oxides and halides in our tests, it missed measured formation enthalpies by 0.06 eV per atom and volumes by 1.6% on average. Its competing phases and elements may have used any of our builds. Put on one zero, their energies agreed within 0.13 meV per atom in nine of ten, but about one magnetic run in fifty ended in another state."}, "notes": ["A learned potential took the relaxation's first steps, and DFT finished it. No distortion of lower symmetry was looked for, except any that an order of spins or orbitals brings, so the crystal may be unstable against one.", "The hull is built from a list of measured and predicted phases of these elements, in the same method. Most of those were relaxed by a learned potential and then loosely by DFT, which in a few left the potential's cell as it was.", "In our tests the cohesive energies of 22 transition metals missed by 0.4 eV per atom on average, and a compound carries its elements' errors in proportion.", "A label such as N1 counts that element's sites, in the structure's order.", "The formation energy is relative to fcc Ca, hcp Zn, ω-Zr (lower in r²SCAN than its usual form) and N₂ molecules.", "Our list of phases has no other structure of this formula, so none was compared."], "values": {"formation_energy_eV_per_atom": -1.398, "energy_above_hull_meV_per_atom": 47, "cohesive_energy_eV_per_atom": 5.66, "band_gap_eV": 0.87, "gap_is_direct": false, "least_direct_gap_eV": 1.05, "density_g_per_cm3": 5.59, "volume_Å3_per_atom": 12.77, "magnetic_order": "none", "dimensions_of_bonding": 3, "is_polar": false, "nearest_neighbours_Å": {"Zn–N": 1.96, "Zr–N": 2.12, "Ca–N": 2.41}, "neighbours": {"Ca": "8 N (2 at 2.41, 4 at 2.77 and 2 at 3.04 Å, the nearest two 86° apart) and 1 Zn at 2.88 Å", "Zn": "4 N (2 at 1.96 and 2 at 1.99 Å) and 4 Zr at 2.81 Å [ZnN₄ tetrahedron]", "Zr": "6 N at 2.12 to 2.40 Å, 2 Zn at 2.81 Å and 5 Zr (1 at 3.14, 2 at 3.25 and 2 at 3.29 Å) [ZrN₆ octahedron, uneven bonds, angles 84 to 98°]", "N1": "4 Zr at 2.27 Å and 2 Ca at 3.04 Å", "N2": "2 Zn at 1.99 Å (112° apart), 2 Zr at 2.40 Å and 2 Ca at 2.41 Å", "N3": "1 Zn at 1.96 Å, 3 Zr (1 at 2.12 and 2 at 2.25 Å) and 2 Ca at 2.77 Å"}, "shortest_distances_of_other_pairs_Å": {"Ca–Ca": 3.29, "Zn–Zn": 3.29, "Ca–Zr": 3.68}, "lowest_mixture_of_other_formulas": [{"formula": "CaZrN2", "space_group": "R-3m", "share_of_atoms": 0.5, "formation_energy_eV_per_atom": -1.767, "structure_is_from": "the Materials Project"}, {"formula": "ZnZrN2", "space_group": "P3m1", "share_of_atoms": 0.5, "formation_energy_eV_per_atom": -1.123, "structure_is_from": "the Materials Project"}], "energy_above_that_mixture_meV_per_atom": 47}, "structure": {"cell": {"a": 3.292, "b": 10.957, "c": 11.327}, "sites": [["Ca", "4c", 0, 0.101, 0.25], ["Zn", "4c", 0, 0.8385, 0.25], ["Zr", "8f", 0, 0.3667, 0.0506], ["N", "4a", 0, 0, 0], ["N", "4c", 0, 0.4403, 0.25], ["N", "8f", 0, 0.2608, 0.6059]], "relaxed_in": "r²SCAN", "before_relaxation": {"source": "a calculated one from the Alexandria database", "space_group": "Cmcm", "cell": {"a": 3.314, "b": 11.047, "c": 11.439}, "sites": [["Ca", "4c", 0, 0.1014, 0.25], ["Zn", "4c", 0, 0.8397, 0.25], ["Zr", "8f", 0, 0.3669, 0.05], ["N", "4a", 0, 0, 0], ["N", "4c", 0, 0.4425, 0.25], ["N", "8f", 0, 0.2613, 0.6062]]}}, "notes_on_the_results": {"notes": ["Through its 8 N, Ca shares faces with 2 Ca, edges with 3 Zn and 10 Zr, and corners with 2 Ca, 2 Zn and 4 Zr. Through its 4 N, Zn shares edges with 3 Ca and 4 Zr, and corners with 2 Ca, 2 Zn (Zn–N–Zn 112°) and 2 Zr. Through its 6 N, Zr shares edges with 5 Ca, 2 Zn and 5 Zr, and corners with 2 Ca, 1 Zn and 3 Zr (Zr–N–Zr 141 to 180°).", "No moments survive from a start with parallel spins.", "The band gap is indirect, from Γ to the zone-boundary point k = (0, 1, 0). The least direct gap lies at a point near k = (0, 1, 0.17). Here k is in the reciprocal axes of the conventional cell.", "At its size, the gap in r²SCAN is typically 20 to 40% too narrow, by our tests, and can be under half the real one."]}, "run_times": {"relaxation_and_ground_state": ["The learned potential PET-MAD, first guess at the structure, which DFT may not use (16 atoms): 19 s on 4 vCPUs (AMD EPYC).", "r²SCAN single point, 2 runs (16 atoms): 15 s (48 k-points, spin-polarised) and 20 s (192 k-points) on 4 vCPUs (AMD EPYC).", "r²SCAN relaxation (16 atoms, 96 k-points, 6 steps): 9 s on 16 vCPUs (AMD EPYC).", "r²SCAN single point with band energies (16 atoms, 180 k-points, bands at 130 k-points): 13 s on 16 vCPUs (AMD EPYC).", "r²SCAN single point with band energies (16 atoms, 180 k-points, bands at 14 k-points): 17 s on 4 vCPUs (AMD EPYC).", "Together these used 11 vCPU-minutes."]}}